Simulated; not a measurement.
{"formula": "PtP2S6", "space_group": "C2", "property": "Seebeck coefficient against doping and temperature", "of": {"carriers": "holes"}, "method": {"name": "Boltzmann equation at a constant relaxation time, on r²SCAN's bands with spin–orbit coupling and without rVV10", "program": "The DFT code and BoltzTraP2 26.3.1", "known_error": "In our only tests with gaps over 1 eV in r²SCAN, on three oxides and TiCoSb, whose gaps reach 2.2 eV, it fell short of all 14 measured coefficients, typically by a third."}, "notes": ["BoltzTraP2 interpolated the bands from 377 k-points that symmetry leaves distinct, and misses further points near the edges by about 1 meV.", "Each mass is that of one parabolic band with as many holes and the same conductivity or Seebeck coefficient. Those are of the holes alone, and count the undoped crystal's own among them.", "The values without an axis are for grains of all orientations side by side. In so low a symmetry the axes are the conductivity's principal ones, which are found anew at each doping and temperature.", "While one sign of carrier conducts, the coefficient depends on how the relaxation time changes with energy, and not on its length. The second set of values has scattering in proportion to the density of states, which in doped crystals missed measurements by more, nearly always falling short, and sometimes had the wrong sign.", "Doping only moves the Fermi level in the static crystal's bands, which is crude at 10²¹ per cm³. Phonon drag and polarons are left out, and whether the crystal can be so doped or so heated isn't calculated.", "The remaining notes are on the crystal's structure and ground state.", "The gap in r²SCAN+rVV10 is typically 20 to 30% too narrow, by our tests."], "caution": "Some of these results are doubtful; see the notes after them.", "values": {"net_doping_per_cm3": [1e+18, 1e+19, 1e+20, 1e+21], "seebeck_coefficient_microvolt_per_K": {"300 K": [568, 372, 193, 88], "600 K": [709, 511, 319, 156], "900 K": [587, 582, 388, 205]}, "seebeck_coefficient_with_scattering_by_density_of_states_microvolt_per_K": {"300 K": [490, 294, 111, -19], "600 K": [603, 405, 211, 44], "900 K": [515, 479, 285, 105]}, "seebeck_coefficient_by_axis_microvolt_per_K": {"best conducting": {"300 K": [568, 372, 195, 92], "600 K": [709, 512, 319, 153], "900 K": [620, 577, 382, 196]}, "second": {"300 K": [564, 368, 190, 82], "600 K": [702, 504, 312, 147], "900 K": [563, 572, 378, 194]}, "third": {"300 K": [575, 378, 193, 88], "600 K": [722, 524, 332, 180], "900 K": [560, 611, 418, 239]}}, "conductivity_over_relaxation_time_1e18_per_ohm_m_s": {"300 K": [0.019, 0.19, 1.7, 11], "600 K": [0.011, 0.11, 1.1, 8.2], "900 K": [0.009, 0.075, 0.73, 6.3]}, "conductivity_over_relaxation_time_by_axis_1e18_per_ohm_m_s": {"best conducting": {"300 K": [0.025, 0.25, 2.4, 16], "600 K": [0.015, 0.15, 1.5, 11], "900 K": [0.012, 0.1, 0.99, 8.5]}, "second": {"300 K": [0.021, 0.21, 1.9, 12], "600 K": [0.012, 0.12, 1.1, 8.5], "900 K": [0.0094, 0.077, 0.75, 6.3]}, "third": {"300 K": [0.01, 0.1, 0.96, 5.6], "600 K": [0.0063, 0.063, 0.61, 4.7], "900 K": [0.0058, 0.047, 0.46, 4.1]}}, "undoped_seebeck_coefficient_microvolt_per_K": {"600 K": -256, "900 K": -212}, "undoped_seebeck_coefficient_with_scattering_by_density_of_states_microvolt_per_K": {"600 K": -204, "900 K": -165}, "undoped_seebeck_coefficient_by_axis_microvolt_per_K": {"best conducting": {"600 K": -69, "900 K": -112}, "second": {"600 K": -324, "900 K": -258}, "third": {"600 K": -450, "900 K": -303}}, "undoped_conductivity_over_relaxation_time_1e18_per_ohm_m_s": {"600 K": 5.9e-05, "900 K": 0.0058}, "undoped_conductivity_over_relaxation_time_by_axis_1e18_per_ohm_m_s": {"best conducting": {"600 K": 6.8e-05, "900 K": 0.0067}, "second": {"600 K": 6.8e-05, "900 K": 0.0063}, "third": {"600 K": 4.1e-05, "900 K": 0.0043}}, "undoped_carriers_of_each_sign_per_cm3": {"600 K": 2100000000000000.0, "900 K": 2.9e+17}, "fermi_level_below_the_valence_band_top_eV": {"300 K": [-0.1, -0.04, 0.03, 0.13], "600 K": [-0.29, -0.17, -0.05, 0.09], "900 K": [-0.51, -0.34, -0.16, 0.03]}, "conductivity_mass_in_electron_masses": {"300 K": [1.5, 1.5, 1.6, 2.6], "600 K": [2.5, 2.5, 2.6, 3.5], "900 K": [3.8, 3.8, 3.8, 4.5]}, "seebeck_mass_in_electron_masses": {"300 K": [1.8, 1.8, 1.9, 3.1], "600 K": [2.7, 2.7, 2.7, 3.2], "900 K": [3.1, 3.1, 3.2, 3.3]}, "highest_power_factor_over_relaxation_time_1e10_W_per_m_K2_s": {"300 K": 8.7, "600 K": 20, "900 K": 26}, "doping_at_that_power_factor_per_cm3": {"300 K": 7e+20, "600 K": 1e+21, "900 K": 1e+21}, "seebeck_coefficient_at_that_power_factor_microvolt_per_K": {"300 K": 100, "600 K": 156, "900 K": 205}, "gap_of_these_bands_eV": 1.21}, "structure": {"cell": {"a": 5.784, "b": 10.016, "c": 6.705, "beta": 106.22}, "sites": [["Pt", "2a", 0, 0, 0], ["P", "4c", 0.0548, 0.6667, 0.1679], ["S", "4c", 0.2378, 0.8411, 0.2447], ["S", "4c", 0.2372, 0.1596, 0.2427], ["S", "4c", 0.2398, -0.0002, 0.7568]], "relaxed_in": "r²SCAN+rVV10", "starting_structure": "a calculated one from the Alexandria database"}, "ground_state": {"method": "r²SCAN+rVV10", "program": "dft", "energy_above_hull_meV_per_atom": 8, "magnetic_order": "none"}, "notes_on_the_results": {"notes": ["The undoped crystal's own electrons and holes change the coefficient by 10 μV/K or more up to 10¹⁸ per cm³ at 900 K, and the second set's often at heavier doping and lower temperature too. Those values hang on the gap, and on giving electrons and holes the same relaxation time. r²SCAN usually makes a gap too narrow. HSE06 gives these bands a gap of 1.85 eV.", "The bands have a gap of 1.21 eV, against a gap of 1.27 eV without spin–orbit coupling.", "Within 0.3 eV of their top, the valence bands have maxima at a point near k = (0.36, 1, −0.18) (2 valleys, in one spin–orbit branch), at a point near k = (0.32, 0.99, 0.08) (2 valleys, in one spin–orbit branch, 0.10 eV lower) and at a point near k = (0.39, 1, −0.33) (2 valleys, in one spin–orbit branch, 0.21 eV lower). Here k is in the reciprocal axes of the conventional cell. Valleys with a barrier of under 15 meV between them count as one. Where the coupling parts the spins, a valley that is named for a point may lie beside it.", "The undoped values hang on the gap, and the coefficient above all on the assumption that electrons and holes have the same relaxation time. At 600 K they hold only for a perfect crystal, since a real one's defects can outnumber so few carriers. At 600 K the coefficient can be tens of μV/K off, since the sums count no state over 18 kT from the Fermi level. At 300 K the gap is too wide for the sums to give them.", "The highest power factor is sought among the dopings of 10¹⁷ to 10²¹ per cm³ that give the coefficient the carriers' own sign, and leave the Fermi level within 0.5 eV of the gap. At 600 and 900 K it is still rising at one of those limits."]}, "run_times": {"this_property": ["r²SCAN single point, 2 runs (9 atoms): 7 s (48 k-points) and 19 s (192 k-points) on 4 vCPUs (AMD EPYC).", "r²SCAN single point with band energies, 3 runs (9 atoms, 48 k-points): from 9 s (bands at 10 k-points) to 23 s (bands at 120 k-points) on 4 vCPUs (AMD EPYC), summing to 44 s.", "r²SCAN+SOC single point with band energies, 3 runs (9 atoms, 48 k-points): from 14 s (bands at 58 k-points) to 37 s (bands at 296 k-points) on 16 vCPUs (AMD EPYC), summing to 67 s.", "BoltzTraP2, band interpolation and Boltzmann transport (9 atoms, 14 bands, 377 irreducible k-points): 9 s on 4 vCPUs (AMD EPYC).", "BoltzTraP2, band interpolation and search for valleys (9 atoms, 14 bands, 377 irreducible k-points): 4 s on 4 vCPUs (AMD EPYC).", "Together these used 23 vCPU-minutes."]}}